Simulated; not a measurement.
{"formula": "Nb8V2Mo", "space_group": "C2/m", "property": "magnetic ground state among collinear orders", "method": {"name": "r²SCAN", "program": "dft", "known_error": "On metals of V to Ni other than oxides and halides in our tests, it told rightly whether a magnet has a net moment or is an antiferromagnet in 82 of 96, made strong magnets' net moments 14% too large on average, and gave moments to 13 of 22 that have no magnetic order. Its competing phases and elements may have used any of our builds. Put on one zero, their energies agreed within 0.13 meV per atom in nine of ten, but about one magnetic run in fifty ended in another state."}, "notes": ["The moments are spins alone, and a site's is that within a sphere whose radius is about 0.4 of its atom's shortest bond.", "A label such as Nb1 counts that element's sites, in the structure's order.", "Plain r²SCAN's moments in the antiferromagnetic metals that we tested were about right where the measured ones are large, but 1 to 2 μB too high where those are about 2 μB or less. Plain r²SCAN also gives moments, small or large, to many metals that have no magnetic order."], "caution": "Some of these results are doubtful; see the notes after them.", "structure": {"cell": {"a": 15.352, "b": 4.527, "c": 5.415, "beta": 89.65}, "sites": [["Nb", "4i", 0.0931, 0, 0.4443], ["Nb", "4i", 0.1824, 0, 0.903], ["Nb", "4i", 0.36, 0, 0.814], ["Nb", "4i", 0.4543, 0, 0.2664], ["V", "4i", 0.2727, 0, 0.3684], ["Mo", "2a", 0, 0, 0]], "relaxed_in": "r²SCAN", "starting_structure": "a calculated one from the Alexandria database"}, "values": {"magnetic_order": "antiferromagnetic", "kind_of_order_is_decided_in_this_method": true, "net_moment_μB_per_formula_unit": 0.0, "site_moments_μB": {"Nb1": [0.15, -0.15], "Nb2": [0.05, -0.05], "Nb3": [0.07, -0.07], "Nb4": [0.08, -0.08], "V": [1.43, -1.43], "Mo": [0.07, -0.07]}, "list_of_orders": [{"order": "the ground state's order (spins opposed in all of the V–V pairs at 2.74 Å, none at 4.64 Å and 1/3 at 7.16 Å)", "energy_meV_per_magnetic_atom": -1.1}, {"order": "parallel spins", "energy_meV_per_magnetic_atom": 0}, {"order": "spins opposed in half of the V–V pairs at 2.74 Å, half at 4.64 Å and 2/3 at 7.16 Å", "energy_meV_per_magnetic_atom": 0.6}, {"order": "spins opposed in none of the V–V pairs at 2.74 Å, none at 4.64 Å and 1/6 at 7.16 Å", "energy_meV_per_magnetic_atom": 10.6}]}, "ground_state": {"method": "r²SCAN", "program": "dft", "energy_above_hull_meV_per_atom": 45}, "notes_on_the_results": {"notes": ["By their coarse meshes of k-points, the list's energies can be several meV off.", "Spins are opposed in all of the V–V pairs at 2.76 Å. The spins form (001) layers 1.4 to 4.0 Å apart, two up and two down.", "This is the lowest state found from 14 collinear starts. The list's distances and energies, per V, are from rougher runs with fewer k-points, on the structure relaxed from parallel spins. With the two compared states relaxed and with the full k-points, this state lies 7.7 meV per V below parallel spins. The list leaves out further states, from +13.4 up.", "By our own fit to the orders' energies, the couplings compete. So a non-collinear order, which this search leaves out, may be lower."]}}